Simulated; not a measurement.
{"material": "P6₃/mmc Tm(0001) on Pm-3n Nb₃Te(111)", "family": "joints between two conductors", "design": {"substrate": "Nb3Te", "film": "Tm", "fit": 1}, "method": "One abrupt interface between two stoichiometric slabs in vacuum, at 0 K, with the film strained to the substrate. Each crystal was relaxed beforehand in r²SCAN+rVV10 in VASP. The learned potential PET-MAD ranked its faces and endings, and with D3 chose the arrangement, and but for a ferromagnet set the film's thinning and inner displacements and each slab's far face, which DFT holds as they are. r²SCAN+rVV10 in our DFT code (PAW, 480 eV, dipole correction) relaxed up to 6 Å on each side of the interface, and the same atoms of each slab alone, for up to three pairs of endings. The values are those of the pair with the highest work of separation less what its two cuts cost in the potential.", "check_against_measurements": {"summary": "The works were compared with published values for 30 pairs. The 6 pairs of solid elements, whose values rest on estimated surface energies, were 0.27 J/m² off (root mean square), but the 24 of a metal on a carbide, nitride or boride, mostly measured as liquid drops and then raised by 28% (the median by which the solid metals' calculated surface energies exceed their liquids' measured surface tensions), were 1.3 J/m² too high on average, and their differences hardly beat predicting none (1.15 against 1.26 J/m²). The work functions of 41 faces, nearly all of elements, were 0.31 eV off, and 0.11 eV too low on average. Works between other compounds, and the distance, are unchecked. About a fifth of the library was added after this comparison: most of its magnets, ordered alloys and semimetals, every crystal of over 24 atoms, and those with Pr, Nd or a noble gas.", "properties": {"work of separation": {"bar": "missed, with an error in a change of 1.18 J/m², against a bar of 0.45 and 1.44 for predicting no change", "least_change_taken_as_resolved": "1.45 J/m²"}, "contact potential": {"bar": "missed, with an error in a change of 0.41 eV, against a bar of 0.30 and 0.82 for predicting no change", "least_change_taken_as_resolved": "0.45 eV"}}}, "known_limit": "Where our DFT code holds a lanthanide's 4f shell in the core, it uses pslibrary's PAW files with an added f projector. That projector was set by agreement with VASP, so a repeat in VASP isn't wholly independent. Where a line on other endings gives only their values, their warnings weren't printed. Such an ending may have a field, charge in its bands, next to no gap or rearranged atoms, as about half of those in a test of junctions did.", "warnings": ["The 4f electrons of Tm are held in the core, as for a trivalent atom.", "Nothing tests whether the two crystals would react, or whether this interface could be grown. Other faces, endings or oxygen contents can give very different values."], "substrate": {"formula": "Nb3Te", "space_group": "Pm-3n", "lattice_lengths_A": [5.254, 5.254, 5.254], "face": "(111)", "cells_in_the_ending": 1, "outer_planes_before_relaxing": "Nb₃, Te at 0.8 Å, Nb₃ at 1.5 Å, Te at 2.3 Å", "bare_work_function_eV": 3.64}, "film": {"formula": "Tm", "space_group": "P6_3/mmc", "lattice_lengths_A": [3.548, 3.548, 5.491], "face": "(0001)", "cells_in_the_ending": 1, "outer_planes_before_relaxing": "Tm, Tm at 2.7 Å", "bare_work_function_eV": 3.39}, "fit": "13 cells of Tm(0001) on 3 of Nb₃Te(111), with [2-750] along [1-21], in 143.4 Å² and 161 atoms; the film is strained by +0.6% and +0.6% in the plane and −0.5% along its normal", "values": {"work_of_separation_J_per_m2": 3.03, "shortest_distance_across_A": 2.81, "contact_potential_eV": -0.25}, "standard_errors": {}, "definitions": {"work_of_separation_J_per_m2": "The energy to part the interface into two relaxed slabs, with the film still strained.", "shortest_distance_across_A": "The shortest distance between an atom of the substrate and one of the film.", "contact_potential_eV": "The film's work function less the substrate's, on the bare faces that join."}, "search": ["the learned potential PET-MAD, with D3's dispersion, relaxed 64 placings of 2 pairs of endings, and has a work of separation of 3.03 J/m² for this one", "Nb₃Te ends, before relaxing and in one cell of its face, in Nb₃, Te at 0.8 Å, Nb₃ at 1.5 Å, Te at 2.3 Å", "Tm ends, before relaxing and in one cell of its face, in Tm, Tm at 2.7 Å", "the potential has no spin, and was given Y in place of Tm"], "other_endings": ["in the same DFT with Nb₃Te ending in Te, Nb₃ at 0.8 Å, Te at 1.5 Å, Nb₃ at 2.3 Å, which ranks 0.51 J/m² behind: contact potential −0.49 eV and work of separation 2.52 J/m²"], "bonding": "shortest distance across 2.81 Å (Tm–Nb, the film's atom first); contacts within 1.17 times their covalent radii and 0.7 Å of both atoms' shortest: Tm–Nb 30.7 per nm² at 2.81–3.73 Å, Tm–Te 4.9 per nm² at 2.97–3.22 Å", "structure": {"cell_A": [[0.0, 12.868, 0.0], [-11.144, -6.434, 0.0], [0.0, 0.0, 38.4]], "symbols": "Te Nb Nb Nb Te Nb Nb Nb Te Nb Nb Nb Te Nb Nb Nb Te Nb Nb Nb Te Nb Nb Nb Te Nb Nb Nb Te Nb Nb Nb Te Nb Nb Nb Te Nb Nb Nb Te Nb Nb Nb Te Nb Nb Nb Te Nb Nb Nb Te Nb Nb Nb Te Nb Nb Nb Te Nb Nb Nb Te Nb Nb Nb Te Nb Nb Nb Te Nb Nb Nb Te Nb Nb Nb Te Nb Nb Nb Te Nb Nb Nb Te Nb Nb Nb Te Nb Nb Nb Tm Tm Tm Tm Tm Tm Tm Tm Tm Tm Tm Tm Tm Tm Tm Tm Tm Tm Tm Tm Tm Tm Tm Tm Tm Tm Tm Tm Tm Tm Tm Tm Tm Tm Tm Tm Tm Tm Tm Tm Tm Tm Tm Tm Tm Tm Tm Tm Tm Tm Tm Tm Tm Tm Tm Tm Tm Tm Tm Tm Tm Tm Tm Tm Tm", "substrate_atoms": 96, "positions_from_the_learned_potential_A": [[-7.43, 4.29, 6.76], [-4.49, 4.94, 7.67], [-5.74, 0.08, 7.67], [-8.34, 1.43, 7.67], [-3.71, 2.15, 8.14], [-6.4, 5.89, 9.05], [-9.33, 4.38, 9.05], [-6.55, 2.61, 9.05], [-7.43, 0.0, 9.95], [-4.64, 0.56, 10.51], [-1.87, 2.14, 10.51], [-4.63, 3.74, 10.51], [-7.43, 4.29, 11.3], [-6.49, 1.62, 12.07], [-1.87, 0.0, 12.07], [-10.21, 4.81, 12.07], [-3.71, 2.14, 12.82], [-8.37, 2.67, 13.57], [-5.56, 4.28, 13.57], [-8.37, 5.9, 13.56], [-7.42, 0.03, 14.34], [-2.81, 3.73, 15.15], [-5.54, 2.13, 15.15], [-2.79, 0.57, 15.15], [-7.42, 4.26, 15.73], [-4.68, 4.88, 16.68], [-5.6, -0.05, 16.68], [-8.31, 1.6, 16.68], [-3.72, 2.15, 17.52], [-6.74, 5.93, 17.97], [-9.19, 4.19, 17.97], [-6.5, 2.92, 18.06], [-0.0, 4.29, 6.76], [-8.21, -1.5, 7.67], [-9.45, 6.51, 7.67], [-0.91, 1.43, 7.67], [-7.43, -4.29, 8.14], [-10.12, -0.54, 9.05], [-1.9, 4.38, 9.05], [-10.27, -3.83, 9.05], [-11.14, -6.43, 9.95], [-8.36, 6.99, 10.51], [-5.59, 8.57, 10.51], [-8.34, -2.69, 10.51], [-11.14, -2.14, 11.3], [-10.2, -4.81, 12.07], [-5.59, 6.44, 12.07], [-2.78, 4.81, 12.07], [-7.43, -4.29, 12.82], [-0.95, 2.67, 13.57], [-9.28, -2.13, 13.56], [-0.93, 5.91, 13.57], [-0.04, -0.0, 14.34], [-6.49, -2.65, 15.06], [-9.32, -4.29, 15.06], [-6.48, 6.94, 15.06], [-0.03, 4.29, 15.73], [-8.42, -1.58, 16.52], [-9.29, 6.37, 16.52], [-0.87, 1.61, 16.68], [-7.43, 8.58, 17.21], [-10.36, -0.57, 17.97], [-1.66, 4.15, 18.05], [-10.06, -3.56, 17.97], [-3.72, 10.72, 6.76], [-0.78, 11.37, 7.67], [-2.02, 6.51, 7.67], [-4.63, 7.87, 7.67], [-11.14, 2.15, 8.14], [-2.69, -0.54, 9.05], [-5.61, -2.06, 9.05], [-2.84, 9.04, 9.05], [-3.71, 6.44, 9.95], [-0.93, 6.99, 10.51], [-9.3, 2.14, 10.51], [-0.91, 10.18, 10.51], [-3.71, -2.14, 11.3], [-2.77, 8.06, 12.07], [-9.3, 0.0, 12.07], [-6.5, -1.62, 12.07], [-0.0, 8.58, 12.82], [-4.64, 9.1, 13.56], [-1.84, 10.71, 13.57], [-4.64, -0.51, 13.57], [-3.69, 6.41, 14.34], [-10.24, 3.74, 15.12], [-1.84, 8.57, 15.12], [-10.22, 0.56, 15.12], [-3.7, -2.12, 15.73], [-0.96, 11.3, 16.68], [-1.88, 6.39, 16.68], [-4.59, 8.07, 16.52], [-0.01, 8.58, 17.51], [-3.0, -0.64, 18.05], [-5.49, -2.37, 17.97], [-2.76, 9.26, 17.98], [-4.02, 7.58, 31.64], [-2.02, 8.08, 28.87], [-4.02, 7.59, 25.99], [-2.11, 8.28, 22.92], [-4.38, 7.25, 19.65], [-6.59, 5.1, 31.64], [-4.59, 5.61, 28.87], [-6.6, 5.11, 25.99], [-4.69, 5.68, 23.1], [-7.34, 4.89, 20.59], [-3.16, 4.11, 31.64], [-1.16, 4.62, 28.87], [-3.17, 4.12, 25.99], [-1.43, 4.68, 23.1], [-4.05, 4.07, 20.08], [-9.17, 2.63, 31.64], [-7.16, 3.13, 28.87], [-9.17, 2.64, 25.99], [-7.09, 2.88, 23.1], [-9.04, 2.0, 20.02], [-5.74, 1.64, 31.64], [-3.74, 2.14, 28.87], [-5.74, 1.65, 25.99], [-3.74, 2.15, 23.14], [-5.23, 0.93, 20.09], [-2.31, 0.65, 31.64], [-0.31, 1.15, 28.87], [-2.31, 0.66, 25.99], [-0.2, 1.2, 23.1], [-1.94, 1.47, 20.1], [-0.59, 6.59, 31.64], [-9.74, 0.66, 28.87], [-0.59, 6.6, 25.99], [-9.87, 0.49, 22.94], [-1.19, 6.82, 20.01], [-8.31, -0.84, 31.64], [-6.31, -0.33, 28.87], [-8.31, -0.82, 25.99], [-6.32, -0.44, 23.1], [-7.8, -0.97, 19.65], [-4.88, -1.83, 31.64], [-2.88, -1.32, 28.87], [-4.88, -1.81, 25.99], [-2.69, -1.13, 23.12], [-4.3, -2.32, 20.6], [-1.45, 10.05, 31.64], [-10.59, 4.12, 28.87], [-1.45, 10.06, 25.99], [-10.38, 4.09, 22.95], [-0.94, 10.49, 20.02], [-10.88, -3.31, 31.64], [-8.88, -2.81, 28.87], [-10.88, -3.3, 25.99], [-8.81, -2.79, 23.26], [-10.7, -2.55, 20.59], [-7.45, -4.3, 31.64], [-5.45, 9.07, 28.87], [-7.45, -4.29, 25.99], [-5.47, 9.01, 23.27], [-7.44, -4.29, 20.25], [-10.02, 6.09, 31.64], [-8.02, 6.6, 28.87], [-10.02, 6.1, 25.99], [-8.07, 6.66, 23.26], [-10.15, 6.62, 19.64]], "relaxed_positions_A": [[-7.43, 4.29, 6.76], [-4.49, 4.94, 7.67], [-5.74, 0.08, 7.67], [-8.34, 1.43, 7.67], [-3.71, 2.15, 8.14], [-6.4, 5.89, 9.05], [-9.33, 4.38, 9.05], [-6.55, 2.61, 9.05], [-7.43, 0.0, 9.95], [-4.64, 0.56, 10.51], [-1.87, 2.14, 10.51], [-4.63, 3.74, 10.51], [-7.43, 4.29, 11.3], [-6.49, 1.62, 12.07], [-1.87, 0.0, 12.07], [-10.21, 4.81, 12.07], [-3.71, 2.14, 12.82], [-8.38, 2.68, 13.56], [-5.56, 4.28, 13.58], [-8.37, 5.9, 13.55], [-7.42, 0.04, 14.37], [-2.83, 3.73, 15.17], [-5.53, 2.12, 15.17], [-2.79, 0.59, 15.18], [-7.42, 4.25, 15.74], [-4.67, 4.89, 16.71], [-5.61, -0.06, 16.71], [-8.29, 1.57, 16.75], [-3.73, 2.15, 17.58], [-6.75, 5.93, 17.98], [-9.19, 4.21, 17.99], [-6.49, 2.92, 18.12], [-0.0, 4.29, 6.76], [-8.21, -1.5, 7.67], [-9.45, 6.51, 7.67], [-0.91, 1.43, 7.67], [-7.43, -4.29, 8.14], [-10.12, -0.54, 9.05], [-1.9, 4.38, 9.05], [-10.27, -3.83, 9.05], [-11.14, -6.43, 9.95], [-8.36, 6.99, 10.51], [-5.59, 8.57, 10.51], [-8.34, -2.69, 10.51], [-11.14, -2.14, 11.3], [-10.2, -4.81, 12.07], [-5.59, 6.44, 12.07], [-2.78, 4.81, 12.07], [-7.43, -4.29, 12.82], [-0.95, 2.68, 13.58], [-9.28, -2.13, 13.56], [-0.92, 5.92, 13.56], [-0.04, -0.01, 14.37], [-6.5, -2.65, 15.06], [-9.32, -4.3, 15.06], [-6.47, 6.95, 15.06], [-0.04, 4.3, 15.74], [-8.4, -1.56, 16.57], [-9.31, 6.38, 16.57], [-0.87, 1.6, 16.71], [-7.43, 8.58, 17.22], [-10.34, -0.59, 17.98], [-1.68, 4.14, 18.11], [-10.08, -3.54, 17.98], [-3.72, 10.72, 6.76], [-0.78, 11.37, 7.67], [-2.02, 6.51, 7.67], [-4.63, 7.87, 7.67], [-11.14, 2.15, 8.14], [-2.69, -0.54, 9.05], [-5.61, -2.06, 9.05], [-2.84, 9.04, 9.05], [-3.71, 6.44, 9.95], [-0.93, 6.99, 10.51], [-9.3, 2.14, 10.51], [-0.91, 10.18, 10.51], [-3.71, -2.14, 11.3], [-2.77, 8.06, 12.07], [-9.3, 0.0, 12.07], [-6.5, -1.62, 12.07], [0.0, 8.58, 12.82], [-4.64, 9.11, 13.56], [-1.85, 10.71, 13.57], [-4.64, -0.52, 13.58], [-3.68, 6.41, 14.37], [-10.25, 3.74, 15.15], [-1.83, 8.55, 15.15], [-10.21, 0.58, 15.15], [-3.68, -2.11, 15.74], [-0.93, 11.34, 16.75], [-1.92, 6.39, 16.75], [-4.58, 8.05, 16.57], [-0.0, 8.58, 17.58], [-2.99, -0.62, 18.11], [-5.47, -2.37, 17.99], [-2.77, 9.25, 17.99], [-4.02, 7.58, 31.31], [-2.02, 8.08, 28.53], [-4.02, 7.59, 25.65], [-2.13, 8.3, 22.72], [-4.41, 7.19, 19.64], [-6.59, 5.1, 31.31], [-4.59, 5.61, 28.53], [-6.59, 5.12, 25.65], [-4.71, 5.71, 22.9], [-7.38, 5.01, 20.58], [-3.16, 4.11, 31.31], [-1.16, 4.62, 28.53], [-3.16, 4.13, 25.65], [-1.48, 4.66, 22.82], [-4.14, 4.03, 20.07], [-9.16, 2.63, 31.31], [-7.16, 3.13, 28.53], [-9.16, 2.64, 25.65], [-7.03, 2.84, 22.83], [-9.02, 2.03, 19.98], [-5.73, 1.64, 31.31], [-3.73, 2.14, 28.53], [-5.73, 1.65, 25.65], [-3.73, 2.14, 22.99], [-5.15, 0.86, 20.07], [-2.3, 0.65, 31.31], [-0.3, 1.15, 28.53], [-2.3, 0.66, 25.65], [-0.16, 1.21, 22.91], [-1.91, 1.56, 20.09], [-0.59, 6.59, 31.31], [-9.73, 0.66, 28.53], [-0.59, 6.6, 25.65], [-9.87, 0.45, 22.73], [-1.18, 6.78, 19.97], [-8.3, -0.84, 31.31], [-6.3, -0.33, 28.53], [-8.31, -0.82, 25.65], [-6.32, -0.48, 22.9], [-7.74, -0.96, 19.63], [-4.87, -1.83, 31.31], [-2.87, -1.32, 28.53], [-4.88, -1.81, 25.65], [-2.68, -1.07, 22.83], [-4.39, -2.43, 20.58], [-1.45, 10.05, 31.31], [-10.59, 4.12, 28.53], [-1.45, 10.06, 25.65], [-10.35, 4.1, 22.73], [-0.97, 10.48, 19.97], [-10.88, -3.31, 31.31], [-8.87, -2.8, 28.53], [-10.88, -3.3, 25.65], [-8.75, -2.8, 23.09], [-10.57, -2.58, 20.58], [-7.45, -4.3, 31.31], [-5.45, 9.07, 28.53], [-7.45, -4.29, 25.65], [-5.51, 8.97, 23.09], [-7.45, -4.29, 20.19], [-10.02, 6.09, 31.31], [-8.02, 6.6, 28.53], [-10.02, 6.1, 25.65], [-8.09, 6.71, 23.09], [-10.19, 6.66, 19.62]], "largest_force_eV_per_A": 0.049}, "run_times": ["structure search with the learned potential PET-MAD and D3 (161 atoms): 467 s on 16 vCPUs (AMD EPYC).", "r²SCAN+rVV10 relaxation of a slab in our DFT code, 5 runs (65 to 161 atoms): 175 to 1,519 s each on 16 vCPUs (AMD EPYC).", "r²SCAN+rVV10 single point of a slab in our DFT code, 2 runs (161 atoms): 660 to 693 s each on 60 vCPUs (AMD EPYC).", "r²SCAN+rVV10 single point of a slab in our DFT code, 3 runs (65 to 96 atoms): 115 to 342 s each on 16 vCPUs (AMD EPYC, Intel Xeon)."]}